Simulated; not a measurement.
{"formula": "BaCaAuN", "space_group": "Cmcm", "property": "Bader charges", "method": {"name": "r²SCAN, with Bader's analysis of the density", "program": "our DFT code", "known_error": "In our tests on over 100 crystals, our DFT code's and VASP's mean charges of an element differed by 0.01 e in the median, and by about 0.3 e at most, in perchlorates, where our DFT code's match a calculation with all the electrons."}, "notes": ["A Bader charge is not an oxidation state: in a salt it's usually smaller, and in an alloy it also counts how the atoms share the space.", "Our own script averages the atoms' charges, and gives any maximum of the density on a bond between two like atoms of a non-metal or metalloid to those atoms.", "The values leave out spin–orbit coupling.", "The remaining notes are on the crystal's structure and ground state.", "The ground state's two gaps alone don't show whether spin–orbit coupling has inverted the bands."], "caution": "The crystal's structure or ground state is in some doubt; see the notes after the results.", "values": {"mean_charges_e": {"Ba": 1.31, "Ca": 1.41, "Au": -0.79, "N": -1.92}, "mean_basin_volumes_Å3": {"Ba": 26.2, "Ca": 14.4, "Au": 32.9, "N": 21.4}}, "structure": {"cell": {"a": 3.842, "b": 19.836, "c": 4.98}, "sites": [["Ba", "4c", 0, 0.1056, 0.25], ["Ca", "4c", 0, 0.2778, 0.25], ["Au", "4c", 0, 0.4584, 0.25], ["N", "4c", 0, 0.7023, 0.25]], "relaxed_in": "r²SCAN", "starting_structure": "a calculated one, made by putting other elements into a structure from the Materials Project or the Crystallography Open Database and relaxing it with the learned potential PET-OMat"}, "ground_state": {"method": "r²SCAN", "program": "our DFT code", "energy_above_hull_meV_per_atom": 0, "magnetic_order": "none"}, "notes_on_the_results": {"notes": ["The remaining notes are on the crystal's structure and ground state.", "In r²SCAN, a gap as narrow as this crystal's is often half the real one, or less."]}, "run_times": {"this_property": ["Our DFT code, r²SCAN single point with Bader charges (8 atoms, 200 k-points): 15 s on 4 vCPUs (AMD EPYC)."]}}